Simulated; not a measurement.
{"subject": "A step of wet etching: the Si–O bond of Si(CH₂Cl)(CH₃)₂–OSiH₃, attacked in water by HF with H₃O⁺, with 3 further water molecules", "context": "The cluster is a free molecule that stands for one site of a silylated oxide or low-k film, with no lattice to hold it. The etchant is met in acidified HF. Clusters and etchants are crossed systematically, so this needn't be a workable etch, and one step's rate isn't a film's etch rate.", "cluster_smiles": "C[Si:1](C)(CCl)[O:2][SiH3]", "etchant_smiles": "[FH:3].[OH3+]", "numbered_atoms": "1 is the centre, 2 leaves it, and 3 or an atom like it attacks. Protons on N, O, S and halogens are free to move, so the names are of the starting forms.", "total_charge": 1, "method": {"search": "A learned potential (OrbMol-v2), with a correction for the solvent that we fitted to DFT, searched at random for the complexes, intermediates and saddles, with protons passing directly or by way of the other molecules. It kept only paths on which the named etchant breaks the named bond, though a water may bind the centre too, and which leave the cluster's other bonds whole. So an attack by another of the molecules, on another bond or on a capping group may be faster. Most of that search ran on a quicker network that we taught to copy the potential, which then refined the lowest. All structures are closed shells, so no path by way of radicals, or of the solid's own electrons and holes, was searched.", "structures_and_vibrations": "B3LYP-D4 in PySCF, in a C-PCM continuum of water with SMD's radii (but at least 2 Å for metals), then converged the lowest candidates, followed each saddle downhill to both its ends by relaxations in short steps, and gave the vibrations, by differences of its forces. Its basis is def2-SVP on H to F, and def2-TZVP on heavier atoms without the main groups' f functions, with diffuse functions on N, chalcogens and halogens. Every structure, vibration and energy here is from DFT or beyond. ", "energies": "Final energies are single points by PySCF, in the def2-TZVPD basis with density fitting, in SMD's continuum of water at 25 °C, with SMD18's radii for Br and I and at least 2 Å for each metal. Elements past Kr have def2's scalar-relativistic core potentials, and there is no other relativity, no spin–orbit coupling and no counterpoise correction. The second continuum is C-PCM, with 1.2 times the van der Waals radii (1.32 Å for H, and at least 2.4 Å for metals) and no surface tensions. The values in a vacuum are on the same structures. There most ions with two or more negative charges don't bind their last electrons, which only the basis holds in. CCSD(T) is a composite estimate of its basis limit in a vacuum, with ωB97M-V's solvation energy added: Hartree–Fock in quadruple zeta, MP2's correlation extrapolated from triple and quadruple zeta (both by PySCF), and Psi4's DLPNO-CCSD(T) less its local MP2 in triple zeta, with its normal cut-offs, but for a tight one on pairs and looser ones on triples. The bases are jun-cc-pV(n+d)Z for H, B to F and Al to Cl, cc-pwCVnZ for the d block, and aug-cc-pwCVnZ less its highest diffuse shell for the heavier p block, with core potentials from Cu on. The d block's outer cores and the heavier p block's d shells are correlated, and other cores are frozen. On 14 small reactions of ours, the local approximation was 0.014 eV (0.6% of their mean size) from canonical CCSD(T) on average, and at most 0.04 eV (3%), and bound every complex a little too weakly.", "charges_and_bond_orders": "Charges, Wiberg's bond orders (both in intrinsic atomic orbitals) and frontier levels are ωB97M-V's in SMD. Atoms are numbered by their lines in that point's own structure, and angles are in degrees.", "free_energies": "A free energy adds to each method's energy the zero-point and thermal terms of a rigid rotor and harmonic oscillator, with Grimme's free-rotor entropy for soft modes, at 1 mol/L. Each state is the lowest arrangement that was found for it, with no symmetry number or entropy of conformers, so values are for one bond. Changes of conformer and of hydrogen bonds, the moves of protons away from an intermediate's centre or within the reactants' and products' complexes, and a metal's uptake of water are all taken to be fast.", "barriers_and_rates": "The barrier is the largest rise in free energy along the path, from the separate reactants, their complex, or any intermediate that is reached before that rise's top. B3LYP-D4, with estimated thermal terms, judges which minima off the path are so reached. But where such a minimum seemed deep enough to raise the barrier, and its way in lay within about 30 kJ/mol of that top, ωB97M-V at 25 °C settles it for all methods. Every method's barrier is along the path that is lowest by ωB97M-V, which needn't be its own lowest. Rates are Eyring's, with no tunnelling or recrossing. The continuum is that of pure water at 25 °C at every temperature, which is a rough stand-in for a hot or concentrated bath, and its own entropy is counted in the energy. Bringing molecules together costs a gas's entropy here, so a barrier from the separate reactants probably grows too fast with temperature, by roughly 15 kJ/mol in 100 K, and these rates give no reliable activation energy."}, "known_errors": "These calculations missed their check against measurements, in every method. On 31 measured rates of molecules in water, ωB97M-V's barriers are 13 kJ/mol (17%) off on average, which is over a hundredfold in rate. It orders 49 of 53 clearly different pairs of molecules' rates rightly, but its differences are about as far off as the measured ones are large. Against 19 etch rates of Si, Ge and their compounds, each taken as one site's barrier, it's 27 kJ/mol (30%) off, and orders only 16 of 21 clear pairs rightly, so it doesn't predict selectivities. Its 22 activation energies are 30 kJ/mol (51%) too low on average. No molecule tested an oxidation, fluoride's attack on Si, or any bond of Si or Ge but Si–O, and nothing tested HfO₂, ZrO₂, a low-k film or any III–V compound but AlN. For Si–O bonds, ωB97M-V's barriers are 13 kJ/mol (19%) too high on average for four methylsiloxanes with H₃O⁺ and OH⁻, but 30 (30%) too low against six etch rates of silica. In our own tests, three new searches in place of the one, with an earlier and less thorough way of following them up, moved 102 barriers by 4 kJ/mol (6%) on average, 13 of them by over 10, and by at most 26. Converging and vibrating the structures again in a triple-zeta basis on every atom moved 21 smaller cases' barriers by 1.2 kJ/mol (1.4%) on average, and by at most 4. The forces leave out the grid's response. Adding it, on a finer grid, moved 34 structures' free energies by 0.3 kJ/mol on average (0.4% of a typical barrier), and by at most 3.", "separate_reactants": {"about": "The zero of every level is the cluster alone at 1 mol/L, and the etchant together with its waters at 1 mol/L, each in the continuum. That leaves out the coming together of HF and H₃O⁺ from a dilute bath, whose free energy is +21 kJ/mol by ωB97M-V at 1 mol/L, from three waters round each.", "cluster": {"centre": "Si2", "centre's_charge": 1.59, "centre's_neighbours": [{"atoms": "Si2–O6", "group": "O(Si), which leaves", "length_ang": 1.657, "bond_order": 0.73, "charge": -1.0, "hydrogen_bonds_accepted": 0}, {"atoms": "Si2–C1", "group": "CH₃", "length_ang": 1.857, "bond_order": 0.84, "charge": -0.91, "angle_from_the_leaving_atom": 108}, {"atoms": "Si2–C3", "group": "CH₃", "length_ang": 1.858, "bond_order": 0.84, "charge": -0.92, "angle_from_the_leaving_atom": 110}, {"atoms": "Si2–C4", "group": "CH₂(Cl)", "length_ang": 1.888, "bond_order": 0.77, "charge": -0.68, "angle_from_the_leaving_atom": 107}], "highest_filled_eV": -9.965, "lowest_empty_eV": 0.876}, "etchant_with_its_waters": {"molecules": "HF + H₃O⁺ + 3 H₂O", "highest_filled_eV": -12.274, "imaginary_modes_counted_as_real_per_cm": ["30i"]}}, "mechanism": "direct: no adduct of the new group was found to lie on the path", "lowest_path_found": [{"point": "the reactants' complex", "molecules": "Si₂C₃H₁₁OCl + HF + H₃O⁺ + 3 H₂O", "free_energy_at_25_C_kJ_per_mol": {"ωB97M-V": 32.4, "PBE0-D3(BJ)": 26.9, "r²SCAN-D4": 31.1, "LC-ωPBE-D3(BJ)": 31.2, "ωB97M-V in C-PCM": 33.3}, "energy_without_thermal_terms_by_ωB97M-V_kJ_per_mol": -28.7, "centre": "Si2", "centre's_charge": 1.57, "centre's_neighbours": [{"atoms": "Si2–O6", "group": "O(Si), which leaves", "length_ang": 1.686, "bond_order": 0.68, "charge": -0.98, "hydrogen_bonds_accepted": 1}, {"atoms": "Si2–C1", "group": "CH₃", "length_ang": 1.854, "bond_order": 0.86, "charge": -0.91, "angle_from_the_leaving_atom": 109}, {"atoms": "Si2–C3", "group": "CH₃", "length_ang": 1.853, "bond_order": 0.85, "charge": -0.9, "angle_from_the_leaving_atom": 108}, {"atoms": "Si2–C4", "group": "CH₂(Cl)", "length_ang": 1.884, "bond_order": 0.78, "charge": -0.66, "angle_from_the_leaving_atom": 105}]}, {"point": "saddle 1", "what": "Between the two ends of its descents, Si2–F8 forms, Si2–O6 breaks, H24 moves from F8 to O10, H25 moves from O11 to O6 and H28 moves from O10 to O12.", "unstable_mode_per_cm": "394i", "that_mode_mostly_changes": ["O6–H25", "O11–H25"], "free_energy_at_25_C_kJ_per_mol": {"ωB97M-V": 81.6, "PBE0-D3(BJ)": 86.5, "r²SCAN-D4": 81.2, "LC-ωPBE-D3(BJ)": 85.9, "ωB97M-V in C-PCM": 91.0}, "energy_without_thermal_terms_by_ωB97M-V_kJ_per_mol": 20.4, "centre": "Si2", "centre's_charge": 1.53, "centre's_neighbours": [{"atoms": "Si2–O6", "group": "O(Si), which leaves", "length_ang": 1.843, "bond_order": 0.47, "charge": -0.93, "hydrogen_bonds_accepted": 1}, {"atoms": "Si2–C1", "group": "CH₃", "length_ang": 1.871, "bond_order": 0.86, "charge": -0.89, "angle_from_the_leaving_atom": 97}, {"atoms": "Si2–C3", "group": "CH₃", "length_ang": 1.872, "bond_order": 0.86, "charge": -0.88, "angle_from_the_leaving_atom": 94}, {"atoms": "Si2–C4", "group": "CH₂(Cl)", "length_ang": 1.916, "bond_order": 0.78, "charge": -0.65, "angle_from_the_leaving_atom": 96}, {"atoms": "Si2–F8", "group": "F", "length_ang": 2.017, "bond_order": 0.27, "charge": -0.61, "hydrogen_bonds_accepted": 1, "angle_from_the_leaving_atom": 175}], "other_changing_bonds": [{"atoms": "O6–H25", "length_ang": 1.267, "bond_order": 0.36}, {"atoms": "F8–H24", "length_ang": 1.339, "bond_order": 0.25}, {"atoms": "O10–H24", "length_ang": 1.068, "bond_order": 0.58}, {"atoms": "O10–H28", "length_ang": 1.044, "bond_order": 0.62}, {"atoms": "O11–H25", "length_ang": 1.157, "bond_order": 0.47}, {"atoms": "O12–H28", "length_ang": 1.484, "bond_order": 0.21}]}, {"point": "the products' complex", "molecules": "SiC₃H₈ClF + SiH₄O + H₃O⁺ + 3 H₂O", "free_energy_at_25_C_kJ_per_mol": {"ωB97M-V": 18.8, "PBE0-D3(BJ)": 19.8, "r²SCAN-D4": 22.8, "LC-ωPBE-D3(BJ)": 25.5, "ωB97M-V in C-PCM": 16.8}, "energy_without_thermal_terms_by_ωB97M-V_kJ_per_mol": -42.2, "centre": "Si2", "centre's_charge": 1.64, "centre's_neighbours": [{"atoms": "Si2–O6", "group": "OH(Si), which leaves", "length_ang": 4.571, "bond_order": 0, "charge": -0.88, "hydrogen_bonds_accepted": 1}, {"atoms": "Si2–C1", "group": "CH₃", "length_ang": 1.847, "bond_order": 0.86, "charge": -0.92}, {"atoms": "Si2–C3", "group": "CH₃", "length_ang": 1.847, "bond_order": 0.86, "charge": -0.92}, {"atoms": "Si2–C4", "group": "CH₂(Cl)", "length_ang": 1.883, "bond_order": 0.78, "charge": -0.67}, {"atoms": "Si2–F8", "group": "F", "length_ang": 1.656, "bond_order": 0.59, "charge": -0.57, "hydrogen_bonds_accepted": 1}]}], "barrier": {"at_25_C_kJ_per_mol": {"ωB97M-V": 81.6, "PBE0-D3(BJ)": 86.5, "r²SCAN-D4": 81.2, "LC-ωPBE-D3(BJ)": 85.9, "ωB97M-V in C-PCM": 91.0}, "range_over_the_methods_kJ_per_mol": 9.8, "that_range_as_percent_of_ωB97M-V's_barrier": 12, "by_ωB97M-V_it_runs": "from the separate reactants to saddle 1", "its_parts_by_ωB97M-V_kJ_per_mol": {"energy_in_a_vacuum": -7.0, "the_continuum": 27.4, "zero_point_energy": 6.0, "thermal_enthalpy": 0.2, "minus_T_times_entropy": 55.0}, "the_same_rise_by_the_structures'_B3LYP-D4_kJ_per_mol": 95.4}, "rates": [{"celsius": 25, "barrier_by_ωB97M-V_kJ_per_mol": 81.6, "log10_of_the_rate_per_second_with_1_mol_per_L_of_etchant_with_its_parts_together": {"ωB97M-V": -1.5, "PBE0-D3(BJ)": -2.4, "r²SCAN-D4": -1.4, "LC-ωPBE-D3(BJ)": -2.3, "ωB97M-V in C-PCM": -3.1}}, {"celsius": 80, "barrier_by_ωB97M-V_kJ_per_mol": 92.1, "log10_of_the_rate_per_second_with_1_mol_per_L_of_etchant_with_its_parts_together": {"ωB97M-V": -0.8, "PBE0-D3(BJ)": -1.5, "r²SCAN-D4": -0.7, "LC-ωPBE-D3(BJ)": -1.4, "ωB97M-V in C-PCM": -2.1}}], "net_reaction": {"about": "That bond's reaction with the neutral reagent, between separate molecules in the continuum with no explicit water, each at 1 mol/L but for water, which is pure. Against eight measured equilibria, ωB97M-V's net reactions are 28 kJ/mol (109%) too favourable for the four in which HF replaces a borate's OH, and 6 (47%) off on average for the rest. Against the NBS tables (Wagman et al., J. Phys. Chem. Ref. Data 11, Suppl. 2, 1982), ωB97M-V in SMD hydrates a lone HF 14 kJ/mol (43%) too weakly, and a water 4 kJ/mol (16%) too strongly, which by itself makes the side with HF too high.", "smiles": "C[Si](C)(CCl)O[SiH3] + F >> C[Si](C)(F)CCl + O[SiH3]", "free_energy_at_25_C_kJ_per_mol": {"ωB97M-V": -31.1, "PBE0-D3(BJ)": -29.1, "r²SCAN-D4": -34.0, "LC-ωPBE-D3(BJ)": -27.6, "CCSD(T)": -28.6, "ωB97M-V in C-PCM": -27.6}, "energy_without_thermal_terms_by_ωB97M-V_kJ_per_mol": -23.9}, "starts_in_the_search": 9507, "series": ["Si(CH₃)₂R–OSiH₃, in which what changes is the group R on the centre", "Si(CH₂Cl)(CH₃)₂–OSiH₃ with each etchant"], "structures_ang": {"the separate cluster": ["C -0.758 1.042 1.880", "Si -0.180 -0.002 0.457", "C 1.133 -1.222 0.944", "C -1.672 -0.904 -0.266", "Cl -1.213 -1.819 -1.777", "O 0.403 1.002 -0.726", "Si 1.142 1.076 -2.189", "H -1.189 0.407 2.672", "H -1.528 1.763 1.559", "H 0.085 1.605 2.314", "H 1.471 -1.816 0.081", "H 2.007 -0.701 1.368", "H 0.745 -1.917 1.708", "H -2.473 -0.210 -0.557", "H -2.088 -1.643 0.434", "H 0.132 1.167 -3.271", "H 1.990 2.292 -2.217", "H 1.993 -0.119 -2.412"], "the reactants' complex": ["C 1.403 3.044 1.132", "Si 0.604 1.374 1.033", "C 0.328 0.587 2.688", "C 1.604 0.194 -0.043", "Cl 1.848 0.869 -1.723", "O -0.891 1.518 0.266", "Si -1.724 2.771 -0.451", "F -2.025 -1.255 -2.575", "O -0.883 -2.734 0.914", "O -2.155 -0.819 -0.069", "O 1.022 -3.405 -0.939", "O 0.255 -1.765 -2.931", "H 2.390 2.951 1.614", "H 1.550 3.492 0.137", "H 0.794 3.733 1.740", "H -0.285 1.245 3.326", "H -0.189 -0.380 2.591", "H 1.291 0.415 3.197", "H 1.097 -0.772 -0.168", "H 2.607 0.012 0.367", "H -2.074 3.787 0.569", "H -0.895 3.391 -1.509", "H -2.949 2.181 -1.033", "H -0.979 -1.488 -2.748", "H -1.599 -1.603 0.372", "H -0.447 -2.509 1.751", "H -0.155 -2.994 0.294", "H -1.681 0.047 0.093", "H -2.149 -0.975 -1.067", "H 1.027 -4.350 -1.165", "H 1.930 -3.208 -0.654", "H 0.777 -0.952 -2.787", "H 0.556 -2.400 -2.224"], "saddle 1": ["C -0.394 2.140 2.125", "Si -0.250 0.758 0.871", "C -1.715 0.348 -0.219", "C 1.151 -0.525 1.125", "Cl 2.717 -0.341 0.199", "O 0.609 1.737 -0.434", "Si 1.730 2.965 -0.303", "F -1.072 -0.459 2.253", "O 0.916 -1.720 -2.180", "O -1.669 -2.692 1.580", "O 0.394 0.809 -2.662", "O -0.935 -3.260 -0.769", "H -1.291 2.002 2.745", "H -0.461 3.131 1.648", "H 0.478 2.146 2.799", "H -1.525 -0.574 -0.790", "H -1.913 1.154 -0.941", "H -2.620 0.187 0.384", "H 1.446 -0.533 2.181", "H 0.790 -1.530 0.873", "H 2.657 2.852 -1.452", "H 1.040 4.277 -0.355", "H 2.466 2.853 0.974", "H -1.396 -1.705 1.885", "H 0.476 1.262 -1.601", "H 1.713 -1.607 -1.627", "H 1.209 -2.242 -2.945", "H -1.340 -2.885 0.608", "H -1.237 -3.330 2.174", "H -0.512 0.940 -2.991", "H 0.540 -0.187 -2.573", "H -0.291 -2.673 -1.232", "H -1.712 -3.299 -1.350"], "the products' complex": ["C 0.366 1.490 -1.938", "Si -1.190 0.502 -1.813", "C -2.214 0.457 -3.350", "C -0.869 -1.220 -1.122", "Cl 0.200 -2.163 -2.263", "O 0.082 -0.979 2.320", "Si -0.600 -2.423 2.779", "F -2.115 1.194 -0.628", "O 2.933 -0.777 -0.951", "O 1.442 2.338 1.517", "O -1.115 1.381 1.981", "O 2.321 -0.055 1.441", "H 1.023 1.069 -2.715", "H 0.139 2.533 -2.211", "H 0.912 1.486 -0.983", "H -3.153 -0.095 -3.185", "H -2.458 1.478 -3.685", "H -1.657 -0.043 -4.160", "H -0.344 -1.186 -0.159", "H -1.790 -1.807 -1.004", "H 0.479 -3.429 2.672", "H -1.726 -2.776 1.881", "H -1.096 -2.346 4.175", "H 2.049 0.942 1.442", "H -0.462 -0.146 2.248", "H -1.705 1.734 2.664", "H 3.662 -1.418 -0.943", "H 0.497 2.146 1.730", "H 1.783 2.845 2.271", "H 2.202 -1.231 -1.409", "H -1.625 1.396 1.148", "H 2.537 -0.353 0.486", "H 1.491 -0.544 1.764"]}, "run_times": ["search by a learned potential (OrbMol-v2) plus a model of solvation (33 atoms): 1,190 s on 32 vCPUs (AMD EPYC).", "convergence of saddles, with the descents to their ends, by B3LYP-D4 in C-PCM water, in PySCF, 3 runs (33 atoms): 1,232 to 4,540 s each on 16 vCPUs (AMD EPYC).", "relaxation of the lowest candidates by B3LYP-D4 in C-PCM water, in PySCF, 2 runs (33 atoms): 416 to 644 s each on 16 vCPUs (AMD EPYC).", "vibrations by B3LYP-D4 in C-PCM water, in PySCF, 3 runs (33 atoms): 1,070 to 1,682 s each on 32 vCPUs (AMD EPYC, Intel Xeon).", "def2-TZVPD single points in PySCF, in four functionals in SMD water, and in ωB97M-V also in C-PCM and a vacuum, 5 runs (33 atoms): 794 to 899 s each on 8 vCPUs (AMD EPYC, Intel Xeon).", "search by a learned potential (OrbMol-v2) plus a model of solvation, 3 runs (14 to 18 atoms): 19 to 392 s each on 16 vCPUs (AMD EPYC, Intel Xeon).", "relaxation of the lowest candidates by B3LYP-D4 in C-PCM water, in PySCF, 5 runs (2 to 18 atoms): 12 to 383 s each on 4 vCPUs (AMD EPYC, Intel Xeon).", "vibrations by B3LYP-D4 in C-PCM water, in PySCF (18 atoms): 253 s on 16 vCPUs (AMD EPYC).", "vibrations by B3LYP-D4 in C-PCM water, in PySCF, 4 runs (2 to 15 atoms): 7 to 375 s each on 4 vCPUs (AMD EPYC).", "search by a learned potential (OrbMol-v2) plus a model of solvation, 2 runs (2 to 6 atoms): 11 to 18 s each on 4 vCPUs (AMD EPYC).", "def2-TZVPD single points in PySCF, in four functionals in SMD water, and in ωB97M-V also in C-PCM and a vacuum, 5 runs (2 to 18 atoms): 11 to 271 s each on 4 vCPUs (AMD EPYC, Intel Xeon)."]}